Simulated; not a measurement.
{"material": "amorphous SiO₂/largely crystalline HfO₂ with an oxide layer of 50% Al and 50% Ca, at 3.6×10¹⁴ cations/cm²", "family": "thinner and thicker dipole layers between amorphous silica and largely crystalline hafnia", "design": {"dopant": "Al", "codopant": "Ca", "share": 50, "cations": 4}, "added_cations_1e14_per_cm2": {"Al": 1.81, "Ca": 1.81}, "method": "Learned potentials made this structure. NEP89 quenched the two films, and PET-MAD relaxed them, and then, with every mass set to 25 u, melted the middle of the stack at 5000 K, held it at 3200 K for 4.5 ps, cooled it to 1400 K in 9 ps and then to 100 K, and relaxed it. r²SCAN at 500 eV (PAW, Γ point, dipole correction) then relaxed it for up to 12 steps, towards 0.12 eV/Å. Atoms tagged 0 stayed where the potentials put them, and those tagged 2 moved as one body. The undoped stacks' and crystalline oxides' values were calculated beforehand in the DFT code, with the same PAW files. A threshold shift is the vacuum step of a blank, which is the same stack with a layer of HfO₂, less this stack's. The blank's layer has as many cations as this one. What HSE06 adds to the blank is taken from a blank with eight. No cell was tested for whether bonds still join the silica to the hafnia.", "check_against_measurements": "At this dose the method failed its check. With La, Al and Y, mean shifts from the blank were 0.165 V off, where predicting no shift gives 0.166, though the three came out in the measured order. From the stack with no layer, which wasn't the check's zero, they were 0.05 V off. The measured values were interpolated or scaled from other doses, and the other elements and quantities are unchecked at this one. Measured with Al alone, in other stacks: +40 mV for each 10¹⁴/cm² (Suarez-Segovia et al., IEEE Electron Device Letters), and +0.12 V for 0.56 nm of its oxide (Zheng et al., IEEE Transactions on Electron Devices, 2022). No measured shift was compared for Ca.", "limits": "There is no silicon channel, gate metal or fixed charge, and the layer was put at the interface by hand. The potentials have no explicit long-range electrostatics. PET-MAD's energies favour large dipoles more than r²SCAN's do, so it probably exaggerates differences between layers. The slab's free faces can set its gap. The melt's height is fixed by an assumed volume for each oxide, which the added thickness mostly repeats.", "note": "This is one small glass. Its step scatters from glass to glass by 0.6 to 1.2 V, depending on the layer, so only the mean of many is a prediction. A state's shares are as the DFT code divides it among the atoms, and another division would give other shares.", "zero_of_the_shifts": "The blank only adds HfO₂ to HfO₂, which should shift nothing, yet its vacuum step lies 0.21 ± 0.05 V from that of the stack with no layer, for an unknown cause. So the zero of these shifts is unsure by about that much, and those from the blank were mostly more negative than the measured ones.", "threshold_shift_of_all_cells_V": {"mean": -0.305, "standard_error": 0.076, "cells": 128, "mean_from_the_stack_with_no_layer": -0.091}, "r2SCAN": {"vacuum_step_hafnia_less_silica_eV": -2.143, "slab_gap_eV": 3.915, "highest_filled_state_shares": {"O": 0.94, "Si": 0.04, "Hf": 0.0, "Al": 0.0, "Ca": 0.02}, "lowest_empty_state_shares": {"O": 0.41, "Si": 0.0, "Hf": 0.58, "Al": 0.0, "Ca": 0.0}, "threshold_shift_V": 1.023, "largest_force_left_eV_per_angstrom": 0.11, "dopants": {"Al": {"effective_coordination_number": 3.89, "oxygen_bond_angstrom": 1.749, "share_of_its_oxygens_on_Si": 0.5, "share_of_its_oxygens_on_Hf": 0.5}, "Ca": {"effective_coordination_number": 4.68, "oxygen_bond_angstrom": 2.286, "share_of_its_oxygens_on_Si": 0.6, "share_of_its_oxygens_on_Hf": 0.8}}, "Si_O_Si_bridges": 42, "oxygens_on_one_Si": 12, "O_O_bonds": 0}, "HSE06_on_that_structure": {"vacuum_step_hafnia_less_silica_eV": -2.288, "slab_gap_eV": 4.994}, "structure_from_the_learned_potentials": {"cell_angstrom": [10.5, 10.5, 27.0], "elements": "O O O O Si O O Si O O O Si O O Si O O Si O O O O O O O O O O Si O Si O Si O O Si O Si O O O O Si O Si O O Si O O Si Si Si O O Si O O O O O Si Si O Si Si O Si Si Si O O O O O O O O O O O Hf Hf O Hf Hf O O O O O O O O O O O O O Hf O Hf O Hf O O O Hf O O O O Hf O O O O O Hf O Hf O Hf Hf Hf Hf Hf Hf Hf Hf O O O Hf Hf O O Hf O O O Hf O Hf Al O O Ca O O O Al Ca", "tags": "101111010100111100110011010010011000100010010101010101110000000101001001112111112221212111222121222222121211122211112212112111112122122222221112111111111", "positions_angstrom": [[1.159, 1.948, 9.578], [8.316, 8.392, 5.182], [4.958, 3.61, 11.273], [10.287, 2.034, 11.698], [0.304, 3.017, 10.481], [8.81, 5.461, 12.316], [6.318, 6.711, 5.004], [5.347, 2.117, 11.658], [1.421, 1.264, 5.257], [3.697, 9.851, 9.872], [6.534, 1.057, 5.682], [5.37, 5.598, 5.695], [1.322, 9.71, 9.177], [4.304, 5.296, 9.442], [7.492, 9.07, 10.846], [1.239, 4.172, 10.987], [9.181, 1.003, 5.324], [1.27, 0.757, 8.554], [7.794, 10.145, 11.998], [9.166, 1.075, 13.731], [0.269, 9.429, 5.458], [5.67, 9.144, 5.49], [7.56, 7.621, 11.524], [3.079, 7.495, 8.74], [2.613, 5.385, 7.298], [6.712, 5.406, 10.586], [7.86, 4.992, 7.86], [8.038, 2.604, 7.04], [5.155, 5.121, 10.821], [3.978, 0.631, 5.458], [2.709, 4.539, 5.914], [9.087, 6.179, 9.799], [2.549, 8.743, 9.682], [3.137, 3.019, 6.211], [5.168, 0.045, 7.756], [8.206, 8.943, 8.082], [8.561, 9.065, 9.644], [0.126, 0.5, 5.841], [1.202, 4.577, 5.322], [2.591, 0.856, 7.627], [4.299, 1.659, 12.781], [9.595, 8.329, 7.504], [6.825, 8.054, 5.765], [4.42, 6.035, 11.962], [2.78, 1.459, 6.126], [5.337, 1.307, 10.23], [8.992, 4.563, 5.52], [8.078, 6.141, 11.082], [10.44, 6.802, 5.53], [6.87, 2.041, 12.29], [10.389, 5.257, 6.002], [0.188, 1.18, 13.006], [3.793, 6.082, 8.139], [2.232, 8.139, 11.198], [9.545, 3.6, 9.585], [7.666, 0.862, 13.051], [3.939, 5.173, 5.026], [8.042, 10.459, 7.517], [7.034, 8.044, 7.394], [0.086, 0.824, 7.453], [4.993, 6.322, 7.096], [9.786, 8.22, 5.888], [7.77, 4.099, 6.51], [6.134, 9.351, 10.016], [9.235, 4.966, 8.729], [5.101, 10.439, 9.396], [6.305, 4.276, 5.852], [5.329, 0.082, 6.133], [8.812, 3.879, 16.323], [7.97, 1.132, 6.405], [10.423, 5.112, 7.637], [0.653, 10.125, 12.829], [1.886, 3.16, 17.614], [4.522, 3.536, 18.207], [5.713, 7.092, 21.942], [5.843, 8.258, 13.912], [3.164, 7.216, 14.188], [7.394, 4.298, 17.062], [3.895, 1.404, 15.616], [6.425, 5.156, 13.782], [8.476, 1.84, 20.18], [1.756, 8.837, 21.569], [4.342, 0.089, 20.469], [1.735, 5.622, 15.968], [9.589, 3.59, 20.469], [5.706, 5.151, 17.708], [5.754, 5.335, 19.986], [9.878, 5.194, 16.597], [9.755, 8.749, 16.14], [9.623, 7.399, 18.269], [8.155, 7.086, 21.995], [2.903, 0.088, 21.993], [3.227, 5.339, 20.181], [1.824, 0.473, 17.599], [0.462, 7.09, 21.941], [4.347, 8.807, 16.293], [5.713, 3.588, 21.944], [0.505, 8.836, 19.984], [2.903, 3.588, 21.997], [1.755, 5.338, 21.568], [8.154, 0.088, 21.993], [7.008, 8.837, 21.57], [10.002, 3.658, 18.486], [1.756, 1.836, 21.569], [4.329, 7.062, 18.286], [0.504, 5.339, 19.982], [1.701, 7.037, 18.055], [3.119, 7.075, 16.46], [6.752, 6.958, 17.941], [3.226, 1.839, 20.18], [8.478, 8.837, 20.18], [8.475, 5.339, 20.179], [8.241, 7.522, 16.788], [8.723, 3.902, 14.732], [1.418, 1.819, 13.871], [4.566, 0.11, 18.313], [8.154, 3.59, 21.996], [5.754, 1.83, 19.987], [5.139, 9.818, 14.757], [0.503, 1.829, 19.985], [0.289, 1.828, 17.931], [9.814, 0.021, 18.258], [7.006, 1.836, 21.571], [0.24, 6.858, 15.223], [5.525, 8.753, 17.936], [5.052, 6.466, 13.88], [0.599, 8.861, 17.769], [0.954, 5.025, 17.885], [4.341, 3.589, 20.473], [3.501, 1.711, 17.529], [2.903, 7.088, 21.994], [5.754, 8.836, 19.986], [9.335, 2.311, 16.563], [9.592, 0.089, 20.467], [7.006, 5.338, 21.571], [3.226, 8.838, 20.179], [0.463, 3.59, 21.938], [4.341, 7.09, 20.47], [5.714, 0.089, 21.942], [0.462, 0.088, 21.941], [1.566, 8.343, 15.888], [1.958, 8.68, 13.125], [7.046, 9.227, 16.692], [9.592, 7.089, 20.467], [3.094, 1.332, 13.991], [6.812, 0.436, 14.389], [8.618, 6.678, 14.981], [2.061, 5.826, 11.855], [0.662, 7.118, 13.373], [3.35, 10.026, 13.833], [4.782, 5.843, 15.985], [8.122, 5.264, 13.882], [8.574, 0.276, 15.944]]}, "structure_after_r2SCAN": {"cell_angstrom": [10.5, 10.5, 27.0], "elements": "O O O O Si O O Si O O O Si O O Si O O Si O O O O O O O O O O Si O Si O Si O O Si O Si O O O O Si O Si O O Si O O Si Si Si O O Si O O O O O Si Si O Si Si O Si Si Si O O O O O O O O O O O Hf Hf O Hf Hf O O O O O O O O O O O O O Hf O Hf O Hf O O O Hf O O O O Hf O O O O O Hf O Hf O Hf Hf Hf Hf Hf Hf Hf Hf O O O Hf Hf O O Hf O O O Hf O Hf Al O O Ca O O O Al Ca", "tags": "101111010100111100110011010010011000100010010101010101110000000101001001112111112221212111222121222222121211122211112212112111112122122222221112111111111", "positions_angstrom": [[1.14, 1.913, 9.618], [8.316, 8.392, 5.182], [4.848, 3.601, 11.25], [10.023, 1.966, 11.584], [0.213, 2.957, 10.477], [8.626, 5.337, 12.234], [6.318, 6.711, 5.004], [5.247, 2.106, 11.587], [1.421, 1.264, 5.257], [3.651, 9.844, 9.869], [6.534, 1.057, 5.682], [5.37, 5.598, 5.695], [1.295, 9.694, 9.119], [4.252, 5.162, 9.347], [7.428, 9.046, 10.826], [1.137, 4.051, 11.116], [9.181, 1.003, 5.324], [1.27, 0.757, 8.554], [7.682, 10.15, 11.952], [8.974, 1.083, 13.7], [0.269, 9.429, 5.458], [5.67, 9.144, 5.49], [7.514, 7.604, 11.524], [3.09, 7.474, 8.772], [2.613, 5.385, 7.298], [6.586, 5.458, 10.5], [7.86, 4.992, 7.86], [8.038, 2.604, 7.04], [5.046, 5.096, 10.75], [3.978, 0.631, 5.458], [2.709, 4.539, 5.914], [9.052, 6.175, 9.798], [2.505, 8.741, 9.657], [3.137, 3.019, 6.211], [5.168, 0.045, 7.756], [8.206, 8.943, 8.082], [8.521, 9.052, 9.65], [0.126, 0.5, 5.841], [1.202, 4.577, 5.322], [2.591, 0.856, 7.627], [4.2, 1.569, 12.69], [9.595, 8.329, 7.504], [6.825, 8.054, 5.765], [4.206, 6.059, 11.766], [2.78, 1.459, 6.126], [5.295, 1.291, 10.176], [8.992, 4.563, 5.52], [7.974, 6.125, 11.022], [10.44, 6.802, 5.53], [6.763, 2.079, 12.216], [10.389, 5.257, 6.002], [-0.052, 1.155, 12.903], [3.793, 6.082, 8.139], [2.086, 8.167, 11.145], [9.523, 3.589, 9.545], [7.503, 0.878, 12.976], [3.939, 5.173, 5.026], [8.042, 10.459, 7.517], [7.034, 8.044, 7.394], [0.086, 0.824, 7.453], [4.993, 6.322, 7.096], [9.786, 8.22, 5.888], [7.77, 4.099, 6.51], [6.07, 9.294, 9.993], [9.235, 4.966, 8.729], [5.062, 10.406, 9.375], [6.305, 4.276, 5.852], [5.329, 0.082, 6.133], [8.398, 3.819, 16.157], [7.97, 1.132, 6.405], [10.423, 5.112, 7.637], [0.356, 10.099, 12.692], [1.485, 3.138, 17.361], [4.1, 3.517, 17.963], [5.288, 7.064, 21.672], [5.533, 8.304, 13.656], [2.852, 7.105, 13.938], [6.99, 4.27, 16.893], [3.623, 1.39, 15.428], [6.07, 5.106, 13.51], [8.05, 1.812, 19.91], [1.33, 8.809, 21.298], [3.916, 0.061, 20.199], [1.33, 5.594, 15.696], [9.164, 3.562, 20.199], [5.291, 5.131, 17.478], [5.328, 5.307, 19.716], [9.473, 5.143, 16.346], [9.376, 8.655, 15.898], [9.219, 7.362, 18.038], [7.73, 7.058, 21.724], [2.478, 0.06, 21.723], [2.801, 5.311, 19.911], [1.425, 0.428, 17.328], [0.037, 7.062, 21.67], [3.981, 8.765, 16.007], [5.288, 3.56, 21.674], [0.08, 8.808, 19.713], [2.478, 3.56, 21.726], [1.33, 5.31, 21.298], [7.729, 0.06, 21.722], [6.582, 8.809, 21.3], [9.594, 3.641, 18.218], [1.33, 1.808, 21.298], [3.908, 7.026, 18.015], [0.078, 5.311, 19.712], [1.289, 7.045, 17.74], [2.74, 7.041, 16.14], [6.345, 6.924, 17.706], [2.801, 1.811, 19.91], [8.052, 8.809, 19.909], [8.05, 5.311, 19.908], [7.851, 7.435, 16.563], [8.253, 3.782, 14.575], [1.201, 1.8, 13.715], [4.148, 0.066, 18.056], [7.729, 3.562, 21.726], [5.328, 1.802, 19.716], [4.876, 9.848, 14.547], [0.078, 1.801, 19.714], [-0.092, 1.799, 17.68], [9.417, -0.018, 17.989], [6.581, 1.808, 21.3], [-0.175, 6.815, 14.934], [5.113, 8.706, 17.666], [4.781, 6.492, 13.671], [0.223, 8.832, 17.494], [0.553, 4.997, 17.612], [3.915, 3.561, 20.202], [3.122, 1.684, 17.296], [2.478, 7.06, 21.724], [5.329, 8.808, 19.716], [8.908, 2.25, 16.39], [9.166, 0.061, 20.197], [6.581, 5.31, 21.3], [2.801, 8.81, 19.909], [0.038, 3.562, 21.668], [3.916, 7.062, 20.2], [5.288, 0.061, 21.672], [0.037, 0.06, 21.67], [1.199, 8.329, 15.516], [1.647, 8.676, 13.044], [6.653, 9.16, 16.453], [9.166, 7.061, 20.197], [2.87, 1.316, 13.789], [6.577, 0.436, 14.254], [8.2, 6.602, 14.751], [1.851, 5.873, 11.706], [0.322, 7.102, 13.129], [3.066, 10.012, 13.652], [4.434, 5.824, 15.734], [7.751, 5.148, 13.696], [8.225, 0.192, 15.818]]}, "run_times": ["melt and quench of 2 cells with the learned potential PET-MAD, 64 runs (153 atoms): 3,004 to 7,152 s each on 4 vCPUs (AMD EPYC).", "r²SCAN relaxation, 128 runs (153 atoms): 80 to 699 s each on 16 vCPUs (AMD EPYC, Intel Xeon).", "HSE06 single point, 4 runs (153 atoms): 375 to 753 s each on 16 vCPUs (AMD EPYC, Intel Xeon)."]}